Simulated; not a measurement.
{"formula": "In2BP3O12", "space_group": "P6_3/m", "property": "phonon spectrum", "method": {"name": "harmonic phonons by finite displacements in r²SCAN", "program": "The DFT code for the forces and phonopy 4.13 for the interpolation, with our own scripts for the force constants and sums", "known_error": "In our tests of r²SCAN on insulators without moments, the highest optical frequency at Γ, without any longitudinal shift, was typically 1.3% from the measured one (91 crystals) and the entropy at 298 K 1.2% (62), with nine in ten within about 6 and 4%, but one soft polar mode was 30% too low."}, "notes": ["The force constants are from frozen waves at 4 distinct wavevectors, on a superlattice that is at least 15 Å across.", "The LO–TO splitting is from Born charges and ε∞ found by perturbation theory with r²SCAN.", "The optical frequencies at Γ are without the shift of the longitudinal modes.", "The sums over the modes are given whether or not the crystal survives to each temperature, and leave out anharmonicity and thermal expansion.", "An instability between the calculated wavevectors could be missed, as could a weak one to a uniform strain.", "The Debye temperature is that of a Debye spectrum with the same mean frequency, and can lie far from the usual one, which rests on the sound waves.", "The dispersion's lines are in the reciprocal axes of the conventional cell, and run from Γ up to the wave that doubles the primitive cell. A point with * is interpolated, which is least sure for the lowest branches, and can make a real mode imaginary. At ζ = 0 the longitudinal modes have their shift for that direction. Only the lowest and the highest modes are listed, and … stands for the rest.", "The remaining notes are on the crystal's structure and ground state.", "The gap in r²SCAN is typically 20 to 30% too narrow, by our tests."], "values": {"has_imaginary_modes": false, "highest_frequency_cm-1": 1447, "optical_frequencies_at_gamma_cm-1": [62, 76, 76, 76, 76, 105, 105, 107, 107, 118, 118, 142, 148, 155, 169, 169, 179, 200, 200, 201, 201, 204, 204, 210, 212, 217, 223, 223, 227, 227, 234, 234, 236, 238, 238, 240, 240, 282, 286, 326, 329, 356, 356, 361, 361, 423, 423, 430, 430, 439, 439, 444, 453, 453, 453, 456, 466, 510, 510, 516, 516, 557, 572, 582, 586, 586, 588, 588, 595, 595, 598, 599, 599, 632, 673, 673, 675, 886, 886, 888, 888, 964, 964, 966, 966, 1041, 1053, 1072, 1072, 1082, 1082, 1100, 1144, 1144, 1150, 1150, 1165, 1187, 1190, 1202, 1230, 1377, 1377, 1390, 1390], "highest_longitudinal_frequency_at_gamma_cm-1": 1447, "frequencies_at_zone_boundary_cm-1": {"M": [46, 60, 66, 73, 76, 84, 84, 86, 87, 98, 100, 105, 105, 106, 135, 142, 144, 154, 169, 177, 179, 184, 190, 190, 192, 200, 205, 218, 220, 223, 231, 234, 235, 236, 241, 243, 245, 245, 247, 252, 281, 297, 345, 346, 358, 359, 360, 361, 424, 432, 432, 432, 435, 436, 439, 444, 445, 454, 460, 469, 501, 504, 523, 530, 563, 564, 584, 588, 590, 590, 592, 597, 599, 599, 607, 611, 632, 668, 670, 674, 885, 887, 890, 898, 963, 966, 984, 998, 1024, 1024, 1084, 1086, 1089, 1092, 1140, 1142, 1152, 1154, 1158, 1175, 1185, 1188, 1203, 1215, 1378, 1382, 1393, 1440], "A": [55, 55, 55, 55, 94, 94, 94, 94, 106, 106, 110, 110, 110, 110, 120, 120, 166, 166, 183, 183, 183, 183, 196, 196, 196, 196, 208, 208, 232, 232, 232, 232, 235, 235, 240, 240, 240, 240, 251, 251, 281, 281, 325, 325, 360, 360, 360, 360, 426, 426, 426, 426, 448, 448, 448, 448, 454, 454, 464, 464, 511, 511, 511, 511, 564, 564, 585, 585, 585, 585, 597, 597, 600, 600, 600, 600, 661, 661, 674, 674, 887, 887, 887, 887, 965, 965, 965, 965, 1048, 1048, 1074, 1074, 1074, 1074, 1131, 1131, 1150, 1150, 1150, 1150, 1180, 1180, 1270, 1270, 1383, 1383, 1383, 1383], "L": [75, 75, 78, 78, 85, 85, 90, 90, 96, 96, 102, 102, 108, 108, 121, 121, 166, 166, 171, 171, 178, 178, 188, 188, 198, 198, 211, 211, 223, 223, 230, 230, 231, 231, 240, 240, 248, 248, 250, 250, 283, 283, 347, 347, 356, 356, 358, 358, 427, 427, 433, 433, 437, 437, 442, 442, 450, 450, 463, 463, 503, 503, 524, 524, 562, 562, 583, 583, 593, 593, 596, 596, 600, 600, 610, 610, 653, 653, 672, 672, 886, 886, 893, 893, 964, 964, 990, 990, 1023, 1023, 1083, 1083, 1101, 1101, 1120, 1120, 1150, 1150, 1152, 1152, 1181, 1181, 1242, 1242, 1386, 1386, 1402, 1402]}, "dispersion_cm-1": {"(ζ, 0, 0)": {"ζ = 0": [0, 0, 0, 62, 76, 76, 76, 76, 105, 105, 107, 107, 118, 118, 142, 148, 155, 169, 169, 179, 200, 200, 201, 204, 204, "…", 1202, 1230, 1377, 1377, 1390, 1447], "ζ = 1/4*": [29, 46, 63, 66, 71, 73, 79, 81, 102, 102, 103, 107, 108, 111, 142, "…", 1224, 1377, 1379, 1392, 1444], "ζ = 1/2": [46, 60, 66, 73, 76, 84, 84, 86, 87, 98, 100, 105, 105, 106, 135, "…", 1215, 1378, 1382, 1393, 1440]}, "(ζ, ζ, 0)": {"ζ = 0": [0, 0, 0, 62, 76, 76, 76, 76, 105, 105, 107, 107, 118, 118, 142, 148, 155, 169, 169, 179, 200, 200, 201, 204, 204, "…", 1202, 1230, 1377, 1377, 1390, 1447], "ζ = 1/3*": [54, 54, 62, 67, 77, 77, 81, 81, 87, 92, 104, 104, 106, 122, 139, 139, 143, 143, 173, 173, 182, 190, 190, "…", 1172, 1188, 1209, 1209, 1379, 1379, 1418, 1418], "ζ = 1/2": [46, 60, 66, 73, 76, 84, 84, 86, 87, 98, 100, 105, 105, 106, 135, "…", 1215, 1378, 1382, 1393, 1440]}, "(0, 0, ζ)": {"ζ = 0": [0, 0, 0, 62, 76, 76, 76, 76, 105, 105, 107, 107, 118, 118, 142, 155, 169, 169, 174, 179, 200, 200, 201, 201, 204, 204, "…", 1202, 1230, 1284, 1377, 1377, 1390, 1390], "ζ = 1/4*": [28, 28, 60, 72, 72, 80, 83, 83, 100, 100, 107, 107, 116, 116, 140, 144, 169, 170, 173, 173, 193, 193, 198, 198, "…", 1185, 1250, 1281, 1379, 1379, 1388, 1388], "ζ = 1/2": [55, 55, 55, 55, 94, 94, 94, 94, 106, 106, 110, 110, 110, 110, 120, 120, 166, 166, 183, 183, 183, 183, 196, 196, 196, 196, 208, 208, 232, 232, 232, 232, 235, 235, 240, 240, 240, 240, 251, 251, 281, 281, 325, 325, "…", 1131, 1131, 1150, 1150, 1150, 1150, 1180, 1180, 1270, 1270, 1383, 1383, 1383, 1383]}}, "density_of_states": {"bin_width_cm-1": 100, "percent_of_modes": [9, 14, 16, 6, 11, 12, 6, 0, 4, 4, 5, 8, 2, 3, 1]}, "mean_frequency_cm-1": 532, "mean_frequency_by_element_cm-1": {"In": 170, "B": 927, "P": 650, "O": 530}, "debye_temperature_of_the_mean_frequency_K": 1021, "widest_gap_cm-1": 209, "branch_groups": [{"branches": 40, "range_cm-1": [0, 256], "kinetic_energy_percent": {"O": 61, "In": 27, "P": 11}}, {"branches": 2, "range_cm-1": [276, 298], "kinetic_energy_percent": {"O": 54, "In": 25, "P": 21}}, {"branches": 6, "range_cm-1": [325, 368], "kinetic_energy_percent": {"O": 84}}, {"branches": 12, "range_cm-1": [423, 469], "kinetic_energy_percent": {"O": 91}}, {"branches": 4, "range_cm-1": [501, 530], "kinetic_energy_percent": {"O": 65, "P": 28}}, {"branches": 2, "range_cm-1": [557, 572], "kinetic_energy_percent": {"O": 71, "P": 28}}, {"branches": 10, "range_cm-1": [582, 611], "kinetic_energy_percent": {"O": 67, "P": 27}}, {"branches": 4, "range_cm-1": [632, 675], "kinetic_energy_percent": {"O": 45, "B": 30, "P": 24}}, {"branches": 4, "range_cm-1": [884, 899], "kinetic_energy_percent": {"O": 63, "P": 26, "B": 12}}, {"branches": 4, "range_cm-1": [963, 1008], "kinetic_energy_percent": {"O": 77, "P": 22}}, {"branches": 2, "range_cm-1": [1015, 1053], "kinetic_energy_percent": {"O": 83, "P": 16}}, {"branches": 14, "range_cm-1": [1072, 1284], "kinetic_energy_percent": {"O": 68, "P": 32}}, {"branches": 4, "range_cm-1": [1377, 1447], "kinetic_energy_percent": {"B": 64, "O": 34}}], "zero_point_energy_meV_per_atom": 99.0, "vibrational_free_energy_meV_per_atom": {"50 K": 99, "100 K": 97, "200 K": 89, "298 K": 76, "600 K": 3, "1000 K": -142}, "vibrational_entropy_J_per_K_mol_atoms": {"50 K": 1.3, "100 K": 4.4, "200 K": 10.7, "298 K": 16.2, "600 K": 29.1, "1000 K": 40.5}, "isochoric_heat_capacity_J_per_K_mol_atoms": {"50 K": 2.7, "100 K": 6.5, "200 K": 12.0, "298 K": 15.5, "600 K": 21.0, "1000 K": 23.3}, "isochoric_specific_heat_at_298_K_J_per_g_K": 0.532, "mean_on_site_force_constant_N_per_m": {"In": 284, "B": 673, "P": 1032, "O": 390}, "rms_displacement_along_one_axis_at_298_K_Å": {"In": 0.079, "B": 0.08, "P": 0.074, "O": 0.105}, "rms_displacement_along_one_axis_at_0_K_Å": {"In": 0.035, "B": 0.052, "P": 0.04, "O": 0.06}, "rms_displacement_by_axis_at_298_K_Å": {"In": {"c": 0.072, "perpendicular to c": 0.083}, "B": {"c": 0.093, "perpendicular to c": 0.072}, "P": {"c": 0.086, "perpendicular to c": 0.067}, "O": {"c": 0.117, "perpendicular to c": 0.098}}}, "structure": {"cell": {"a": 8.205, "c": 7.8}, "sites": [["In", "4f", "1/3", "2/3", 0.0447], ["B", "2a", 0, 0, 0.25], ["P", "6h", 0.3501, 0.0417, 0.25], ["O", "6h", 0.0612, 0.1878, 0.25], ["O", "6h", 0.1244, 0.5131, 0.25], ["O", "12i", 0.1542, 0.735, 0.5866]], "relaxed_in": "r²SCAN", "starting_structure": "a measured one from the Crystallography Open Database"}, "ground_state": {"method": "r²SCAN", "program": "dft", "energy_above_hull_meV_per_atom": 11, "magnetic_order": "none"}, "notes_on_the_results": {"notes": ["The zone's boundary is listed only where a wave doubles the cell. The softest mode there has 46% of its kinetic energy on In, 39% on O and 15% on P, and moves the atoms mostly along c. O moves furthest."]}, "run_times": {"this_property": ["r²SCAN single point (36 atoms, 48 k-points): 23 s on 4 vCPUs (AMD EPYC).", "r²SCAN single point, 90 runs: from 17 s (36 atoms, 48 k-points) to 59 s (72 atoms, 24 k-points) on 16 vCPUs, summing to 51 min.", "r²SCAN DFPT permittivity and Born charges with their ground state (36 atoms, 3×3×3 k-mesh, further k-points of its own for the field's response): 26 s on 16 vCPUs (AMD EPYC).", "phonopy, phonon spectrum and thermal properties from given force constants (36 atoms): 25 s on 4 vCPUs (Intel Xeon).", "phonopy, phonon density of states from given force constants (36 atoms): 9 s on 4 vCPUs (Intel Xeon).", "phonopy, phonon dispersion from given force constants (36 atoms): 2 s on 4 vCPUs (Intel Xeon).", "Together these used 14 vCPU-hours."]}}